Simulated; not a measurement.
{"formula": "In3AsSe6", "space_group": "P-1", "property": "point defect", "of": {"defect": "Se on In's site", "site": ["In", "2i", 0.347, 0.6409, 0.6429]}, "method": {"name": "r²SCAN+rVV10 supercell at one k-point, searched from several starting structures in PBEsol, corrected for its size, and set against HSE06's band edges", "program": "VASP 6.6.1, with our DFT code for the band edges and the permittivity, and pydefect 0.10.1 for the correction", "known_error": "This sort of defect wasn't checked systematically, but donors' levels deeper than 0.1 eV were 0.4 eV from measured ones on average, and anion vacancies' 0.6 eV; formation energies were 0.5 eV off for Schottky and Frenkel pairs, nearly all in halides, and a like calculation of neutral oxygen vacancies was 0.8 eV off."}, "notes": ["Charges from +3 to −1 were calculated, in a supercell of 60 atoms whose images lie 12.1 Å apart. There, at one mean-value k-point, away from Γ, VASP relaxed 21 defect structures with PBEsol, and then, with r²SCAN+rVV10, the best at each charge that the defect held. A relaxation stops, often at its first step in the second functional, once it is predicted to gain under 4 meV more in the first or 8 meV in the second, and that gain is counted. One that runs out of steps may have up to 50 meV left. The size correction (after Kumagai and Oba) uses a static permittivity of 13.2 to 18.9 by axis. Of three sites it is on the one that is lowest at a charge of +3, by 0.15 and 0.17 eV in PBEsol. Its other charges were started only there, and on another site its levels may differ.", "Only the nearest neighbours are listed, so longer bonds may be left out."], "caution": "Some of these results are doubtful; see the notes after them.", "structure": {"cell": {"a": 4.043, "b": 11.41, "c": 12.851, "alpha": 108.5, "beta": 92.4, "gamma": 102.27}, "sites": [["In", "2i", 0.0411, 0.1721, 0.1185], ["In", "2i", 0.2369, 0.6769, 0.2775], ["In", "2i", 0.347, 0.6409, 0.6429], ["As", "2i", 0.1261, 0.0899, 0.7663], ["Se", "2i", 0.0459, 0.192, 0.3383], ["Se", "2i", 0.2651, 0.5461, 0.4054], ["Se", "2i", 0.2572, 0.9506, 0.0939], ["Se", "2i", 0.2898, 0.3358, 0.8579], ["Se", "2i", 0.2704, 0.9144, 0.3806], ["Se", "2i", 0.3694, 0.6657, 0.8599]], "relaxed_in": "r²SCAN+rVV10", "starting_structure": "a calculated one from the Alexandria database"}, "values": {"host_band_gap_eV": 1.41, "stable_charges": [1, -1], "transition_levels": [{"charges": "+1/-1", "above_valence_band_eV": 0.67, "below_conduction_band_eV": 0.74}], "formation_energy_with_fermi_level_at_valence_band_top_eV": {"+1": 0.4, "0": 1.25, "-1": 1.73}, "formation_energy_with_fermi_level_in_mid_gap_eV": 1.03, "growth_for_these_energies": {"favours_the_defect": "most", "chemical_potentials_from_elements_at_0_K_eV": {"Se": 0.0, "In": -1.69}, "in_equilibrium_with": ["the phases into which the crystal would decompose, in its place", "elemental Se", "solid In₂Se₃ (structure by analogy)"]}, "opposite_growth": {"chemical_potentials_from_elements_at_0_K_eV": {"Se": -0.23, "In": -1.34}, "in_equilibrium_with": ["the phases into which the crystal would decompose, in its place", "elemental As", "solid As₂Se₃ from the Materials Project", "solid In₂Se₃ (structure by analogy)"], "adds_to_formation_energy_eV": 0.57}, "capture_of_a_carrier": {"charge_before": 0, "captures": "hole", "zero_phonon_line_eV": 0.85, "relaxation_energy_eV": 0.49, "mean_phonon_energy_meV": 13, "huang_rhys_factor": 36.8, "classical_barrier_to_nonradiative_capture_eV": 0.07, "emission_peak_if_radiative_eV": null, "emission_width_at_300_K_eV": null}}, "ground_state": {"method": "r²SCAN+rVV10", "program": "our DFT code", "energy_above_hull_meV_per_atom": 35, "magnetic_order": "none"}, "notes_on_the_results": {"notes": ["Aligned by the mean electrostatic potential, HSE06's valence-band top lies 0.20 eV below r²SCAN+rVV10's, and its conduction-band bottom 0.18 eV above r²SCAN+rVV10's, whose gap is 1.04 eV with the supercell's settings. Unless it is said below, a deep level stays put while those edges move, so its depth changes by that edge's shift.", "The level (+1/−1) takes more than one electron at once (negative U), and there the charge 0 lies 0.19 eV higher.", "At a charge of +1, it has 6 Se at 2.50 to 2.96 Å, where In had 6 Se at 2.69 to 2.87 Å. At a charge of −1, it has 2 Se at 2.39 Å and 1 In at 2.86 Å, where In had 6 Se at 2.69 to 2.87 Å (of which 4 Se are now 3.40 to 3.81 Å away), and lies 1.4 Å off the site, and one Se atom has moved 1.0 Å away from the defect's site.", "These energies put the crystal 35 meV per atom above its competing phases of other formulas, so it is taken as level with them, which narrows the chemical potentials' range or fixes them.", "At a charge of 0 the defect can capture a hole from the valence-band top, which frees 0.85 eV. The atoms then move, by 7.5 amu^½ Å in mass-weighted distance, and give 0.49 eV to phonons, so the emission peaks at 0.37 eV. Of that relaxation, 0.08 eV is the correction for the cell's size, mostly for the ions' polarisation beyond it. The motion and its forces are only those within the cell. By the forces that set off that motion, the phonons' mean energy is 13 meV, and so the Huang–Rhys factor is 37. That makes the band 0.19 eV wide at half its height in the cold, and 0.38 eV at 300 K. The two states' parabolas cross 0.07 eV up, which is the classical barrier to capture without light. Any error in HSE06's gap passes into these energies. This capture is at the level (+1/0), 0.85 eV above the valence-band top and 0.56 eV below the conduction-band bottom. That isn't among the levels above, since the state at a charge of 0 misses being stable by 0.19 eV where it comes nearest. In that state, with one unpaired electron and 60% of the atoms' spin on two Se, it has 3 Se at 2.42 to 2.87 Å, where In had 6 Se at 2.69 to 2.87 Å (of which 3 Se are now 3.06 to 3.11 Å away), and lies 0.4 Å off the site. Stiff modes rule the phonons' mean energy, so the Huang–Rhys factor is a lower bound. By these energies so much of what the capture frees goes to phonons that it would hardly give light, so its peak and width are only for information. In our tests in GaN, this method's emission peaks were 0.15 to 0.9 eV too low.", "The remaining notes are on the crystal's structure and ground state.", "The crystal's relaxation moved far from the starting structure.", "The crystal's strongest bonds, judged by their lengths, formed layers before its relaxation, and now form a three-dimensional network.", "At its size, the gap in r²SCAN+rVV10 is typically 20 to 40% too narrow, by our tests, and can be under half the real one."]}, "run_times": {"this_property": ["Our DFT code, r²SCAN single point, 2 runs (20 atoms): 23 s (20 k-points) and 40 s (90 k-points) on 4 vCPUs.", "Our DFT code, r²SCAN single point with band energies, 3 runs (20 atoms, 20 k-points): from 16 s (bands at 30 k-points) to 25 s (bands at 75 k-points) on 16 vCPUs, summing to 66 s.", "Our DFT code, r²SCAN single point with band energies, 2 runs (20 atoms): 33 s (48 k-points, bands at 4 k-points) and 1.9 min (20 k-points, bands at 61 k-points) on 4 vCPUs.", "Our DFT code, HSE06 single point with band energies (20 atoms, 24 k-points, bands at 6 k-points): 3.7 min on 32 vCPUs (AMD EPYC).", "Our DFT code, r²SCAN DFPT Γ-point phonons, permittivity and Born charges with their ground state (20 atoms, 32 k-points, further k-points of its own for the field's response): 5.3 min on 16 vCPUs (Intel Xeon).", "pydefect, finite-size charge corrections, 22 runs: 2 to 3 s each on 4 vCPUs, summing to 56 s.", "Its runs, timed or not, include those on the perfect crystal, and any on an element, but not those behind its hull of competing phases."]}}